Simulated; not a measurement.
{"formula": "Hf3CP2", "space_group": "P-3m1", "property": "electric field gradients and quadrupole couplings", "method": {"name": "r²SCAN", "program": "dft", "known_error": "In our tests on 74 crystals, 83 quadrupole couplings of various elements lay typically 10% from the measured ones, and within 25% four times in five, though small ones can be far off."}, "notes": ["The gradients are for atoms at rest. Vzz is the tensor's principal value of largest size. A coupling is the size of eQVzz/h, for the isotope's tabulated quadrupole moment Q (Stone, IAEA, INDC(NDS)-0833, 2021). A site's number counts its element's sites in the structure's order.", "Spin–orbit coupling is left out, which can move the gradients at and beside Hf. In our tests it moved some heavy elements' by next to nothing, and Bi's in Bi₂Se₃ by over half."], "caution": "Some of these results are doubtful; see the notes after them.", "values": {"sites": {"Hf1": {"Vzz_1e21_V_per_m2": 0.11, "asymmetry": 0.0, "Vzz_axis": "along c", "isotope": "177Hf", "quadrupole_coupling_size_MHz": 8.67, "highest_NQR_line_MHz": 1.86}, "Hf2": {"Vzz_1e21_V_per_m2": 4.06, "asymmetry": 0.0, "Vzz_axis": "along c", "isotope": "177Hf", "quadrupole_coupling_size_MHz": 331, "highest_NQR_line_MHz": 71.0}, "C": {"Vzz_1e21_V_per_m2": -0.07, "asymmetry": 0.0}, "P": {"Vzz_1e21_V_per_m2": 0.15, "asymmetry": 0.0}}}, "structure": {"cell": {"a": 3.52, "c": 8.938}, "sites": [["Hf", "1a", 0, 0, 0], ["Hf", "2d", "1/3", "2/3", 0.3638], ["C", "1b", 0, 0, 0.5], ["P", "2d", "1/3", "2/3", 0.8235]], "relaxed_in": "r²SCAN", "starting_structure": "a calculated one from the Alexandria database"}, "ground_state": {"method": "r²SCAN", "program": "dft", "energy_above_hull_meV_per_atom": 100, "magnetic_order": "none"}, "notes_on_the_results": {"notes": ["At Hf1, a coarser mesh of k-points changes the gradient by 9%.", "At C and P, a coarser mesh of k-points may change the gradient by up to a quarter, or by 0.04 × 10²¹ V/m² where it is small."]}, "run_times": {"this_property": ["r²SCAN single point with electric field gradients (6 atoms, 4,761 k-points): 16 s on 16 vCPUs (AMD EPYC).", "r²SCAN single point with electric field gradients (6 atoms, 1,944 k-points): 20 s on 4 vCPUs (AMD EPYC).", "Together these used 5.6 vCPU-minutes."]}}